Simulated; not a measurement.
{"formula": "SnO", "space_group": "Cmce", "property": "Seebeck coefficient against doping and temperature", "of": {"carriers": "holes"}, "method": {"name": "Boltzmann equation at a constant relaxation time, on HSE06's bands with spin–orbit coupling, as our own script fitted them to its levels and r²SCAN's", "program": "The DFT code and BoltzTraP2 26.3.1", "known_error": "In our only tests with gaps over 1 eV in r²SCAN, on three oxides and TiCoSb, whose gaps reach 2.2 eV, it fell short of all 14 measured coefficients, typically by a third. Our checks add no k-points between the lines that a note describes, so a value can occasionally be off by several times what they show, above all where many bands cross near an edge, as in a supercell."}, "notes": ["Each mass is that of one parabolic band with as many holes and the same conductivity or Seebeck coefficient.", "The values without an axis are for grains of all orientations side by side.", "While one sign of carrier conducts, the coefficient depends on how the relaxation time changes with energy, and not on its length. The second set of values has scattering in proportion to the density of states, which in doped crystals missed measurements by more, nearly always falling short, and sometimes had the wrong sign.", "Doping only moves the Fermi level in the static crystal's bands, which is crude at 10²¹ per cm³. Phonon drag and polarons are left out, and whether the crystal can be so doped or so heated isn't calculated.", "The remaining notes are on the crystal's structure and ground state.", "The gap in r²SCAN+rVV10 is typically 20 to 30% too narrow, by our tests."], "caution": "Some of these results are doubtful; see the notes after them.", "structure": {"cell": {"a": 4.509, "b": 5.162, "c": 12.143}, "sites": [["Sn", "8f", 0, 0.1799, 0.1142], ["O", "8f", 0, 0.221, 0.9392]], "relaxed_in": "r²SCAN+rVV10", "starting_structure": "a calculated one from the Materials Project"}, "values": {"net_doping_per_cm3": [1e+18, 1e+19, 1e+20, 1e+21], "seebeck_coefficient_microvolt_per_K": {"300 K": [579, 383, 202, 64], "600 K": [684, 486, 292, 124], "900 K": [744, 546, 350, 171]}, "seebeck_coefficient_with_scattering_by_density_of_states_microvolt_per_K": {"300 K": [495, 300, 132, 29], "600 K": [610, 413, 224, 67], "900 K": [671, 473, 278, 103]}, "seebeck_coefficient_by_axis_microvolt_per_K": {"a": {"300 K": [603, 406, 219, 65], "600 K": [692, 494, 298, 121], "900 K": [750, 552, 355, 174]}, "b": {"300 K": [595, 399, 219, 102], "600 K": [735, 537, 344, 179], "900 K": [808, 610, 413, 227]}, "c": {"300 K": [573, 377, 197, 60], "600 K": [676, 478, 284, 116], "900 K": [735, 536, 340, 160]}}, "conductivity_over_relaxation_time_1e18_per_ohm_m_s": {"300 K": [0.036, 0.36, 3.4, 29], "600 K": [0.031, 0.31, 3.1, 27], "900 K": [0.028, 0.28, 2.8, 25]}, "conductivity_over_relaxation_time_by_axis_1e18_per_ohm_m_s": {"a": {"300 K": [0.018, 0.18, 1.8, 18], "600 K": [0.018, 0.18, 1.8, 16], "900 K": [0.016, 0.16, 1.6, 15]}, "b": {"300 K": [0.0058, 0.058, 0.58, 6.9], "600 K": [0.0066, 0.066, 0.67, 8.0], "900 K": [0.0078, 0.078, 0.79, 8.8]}, "c": {"300 K": [0.084, 0.83, 7.9, 63], "600 K": [0.07, 0.7, 6.8, 58], "900 K": [0.06, 0.6, 5.9, 52]}}, "fermi_level_below_the_valence_band_top_eV": {"300 K": [-0.1, -0.04, 0.03, 0.16], "600 K": [-0.27, -0.15, -0.03, 0.14], "900 K": [-0.47, -0.29, -0.11, 0.11]}, "conductivity_mass_in_electron_masses": {"300 K": [0.79, 0.79, 0.82, 0.96], "600 K": [0.9, 0.9, 0.91, 1.0], "900 K": [1.0, 1.0, 1.0, 1.1]}, "seebeck_mass_in_electron_masses": {"300 K": [1.9, 2.0, 2.1, 2.2], "600 K": [2.2, 2.2, 2.2, 2.3], "900 K": [2.3, 2.3, 2.3, 2.5]}, "highest_power_factor_over_relaxation_time_1e10_W_per_m_K2_s": {"300 K": 16, "600 K": 42, "900 K": 73}, "doping_at_that_power_factor_per_cm3": {"300 K": 3e+20, "600 K": 8e+20, "900 K": 1e+21}, "seebeck_coefficient_at_that_power_factor_microvolt_per_K": {"300 K": 137, "600 K": 135, "900 K": 171}, "gap_of_these_bands_eV": 2.08}, "ground_state": {"method": "r²SCAN+rVV10", "program": "dft", "energy_above_hull_meV_per_atom": 191, "magnetic_order": "none"}, "notes_on_the_results": {"notes": ["The bands are r²SCAN's, corrected by a fit to HSE06's own levels at 53 k-points. Near the edges the fit misses a point that is left out of it by about 1 meV, on average.", "The bands have a gap of 2.08 eV, against a gap of 1.67 eV in r²SCAN with spin–orbit coupling.", "The sums count the calculated bands' states within 1.2 eV of the band edges, with BoltzTraP2's limit on the Fermi function's argument (fd._FD_XMAX) set to 60. For the second set, our script finds the mean squared velocity at each energy in bins of 0.005 meV, on up to eight randomly shifted k-meshes.", "BoltzTraP2 interpolated the bands from 2,272 k-points that symmetry leaves distinct, and misses further points near the edges by about 1 meV. The crystal's lattice planes lie up to 12.1 Å apart, so each k-point near a band edge was put on a line of 16 across the zone, at right angles to those planes. As a check, the sums were repeated with lines of half as many, and with a Fourier series that is smoother from one line to the next, each time with other random shifts. That changes the given tables of Seebeck coefficients and conductivities by 3% or less, with a coefficient's size taken as at least 86 μV/K and at most 500.", "The highest power factor is sought among the dopings of 10¹⁷ to 10²¹ per cm³ that give the coefficient the carriers' own sign, and leave the Fermi level within 0.5 eV of the gap. At 900 K it is still rising at one of those limits.", "The remaining notes are on the crystal's structure and ground state.", "The crystal's relaxation began in space group Cmc2_1 with 8 atoms in the primitive cell, and ended within 0.03 Å of the higher symmetry of space group Cmce.", "Another structure of this formula, a measured one (COD 1100021) in space group P4/nmm, lies 152 meV per atom below the crystal."]}, "run_times": {"this_property": ["r²SCAN single point, 2 runs (8 atoms): 7 s (256 k-points) and 11 s (72 k-points) on 4 vCPUs.", "r²SCAN single point with band energies, 3 runs (8 atoms, 72 k-points): from 5 s (bands at 17 k-points) to 28 s (bands at 53 k-points) on 4 vCPUs, summing to 54 s.", "r²SCAN+SOC single point with band energies, 18 runs (8 atoms, 72 k-points): from 10 s (bands at 17 k-points) to 73 s (bands at 171 k-points) on 16 vCPUs, summing to 11 min.", "r²SCAN+SOC single point with band energies, 2 runs (8 atoms, 72 k-points): 20 s (bands at 13 k-points) and 31 s (bands at 12 k-points) on 4 vCPUs (AMD EPYC).", "Gaussian-process model of a hybrid's correction to the bands, 3 runs: 1 to 2 s each on 4 vCPUs (AMD EPYC), summing to 4 s.", "HSE06+SOC single point with band energies, 2 runs (8 atoms, 36 k-points, light settings): 76 s (bands at 18 k-points) and 98 s (bands at 22 k-points) on 16 vCPUs (AMD EPYC).", "BoltzTraP2, band interpolation and Boltzmann transport, 3 runs (8 atoms, 8 bands): from 62 s (1,273 irreducible k-points) to 1.8 min (2,272 irreducible k-points) on 4 vCPUs (Intel Xeon), summing to 4.1 min.", "Together these used 4.1 vCPU-hours."]}}